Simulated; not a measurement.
{"formula": "C9H13Cl2CoNS2", "space_group": "P-1", "property": "effective masses", "method": {"name": "r²SCAN+rVV10 without spin–orbit coupling or phonons, as the bare bands' conductivity masses, averaged over each edge's carriers at 300 K", "program": "The DFT code and BoltzTraP2 26.3.1"}, "notes": ["A carrier's mass is the harmonic mean over directions.", "The distance to the next band is the least at one k-point, among the states within 0.1 eV of the edge.", "The moments are held in their order, which a real crystal may have lost at 300 K. Another order, even of nearly the same energy, can halve or double a heavy mass.", "Values are capped at 50 mₑ. A heavier mass is only rough, and the interpolation's noise can make it far too light.", "Coordinates of k are in the reciprocal axes of the conventional cell.", "The remaining notes are on the crystal's structure and ground state.", "Without a U, the gap in r²SCAN+rVV10 of a compound with moments on an open d shell can be several times too narrow.", "r²SCAN+rVV10 can choose the wrong magnetic order, or give one to a crystal that really has none."], "caution": "Some of these results are doubtful; see the notes after them.", "values": {"electron_mass_mₑ": "over 50", "electron_masses_by_direction_mₑ": {"at 8° from b": "over 50", "at 15° from the normal to the bc plane": "over 50", "at 10° from the normal to the ab plane": "over 50"}, "electron_density_of_states_mass_mₑ": 18, "effective_density_of_conduction_states_at_300_K_per_cm3": 2e+21, "conduction_bottom_at": "zone-boundary point k = (0, 0, 0.5)", "distance_to_the_next_conduction_band_of_its_spin_eV": 0.99, "hole_mass_mₑ": 38, "hole_masses_by_direction_mₑ": {"at 11° from the normal to the ab plane": 17, "at 18° from the normal to the bc plane": "over 50", "at 13° from b": "over 50"}, "hole_density_of_states_mass_mₑ": 13, "effective_density_of_valence_states_at_300_K_per_cm3": 1.1e+21, "valence_top_at": "zone-boundary point k = (0, 0.5, 0.5)", "distance_to_the_next_valence_band_of_its_spin_eV": 0.06}, "structure": {"cell": {"a": 7.387, "b": 8.49, "c": 10.453, "alpha": 80.78, "beta": 83.24, "gamma": 69.13}, "sites": [["N", "2i", 0.04, 0.3161, 0.2376], ["H", "2i", 0.0781, 0.2619, 0.7683], ["H", "2i", 0.116, 0.5275, 0.525], ["H", "2i", 0.1729, 0.692, 0.0476], ["H", "2i", 0.1915, 0.0944, 0.0276], ["H", "2i", 0.2994, 0.3782, 0.6193], ["H", "2i", 0.3445, 0.3953, -0.0073], ["H", "2i", 0.4201, 0.0943, 0.0648], ["H", "2i", 0.4205, 0.5801, 0.8025], ["H", "2i", 0.4216, 0.0826, 0.3521], ["H", "2i", 0.403, 0.0799, 0.7302], ["H", "2i", 0.4134, 0.3549, 0.3096], ["H", "2i", 0.4234, 0.5614, 0.3086], ["H", "2i", 0.4626, 0.8685, 0.4151], ["Co", "2i", 0.0418, 0.8888, 0.6665], ["C", "2i", 0.0054, 0.3879, 0.7965], ["C", "2i", 0.0491, 0.5263, 0.7296], ["C", "2i", 0.137, 0.5856, 0.1017], ["C", "2i", 0.1776, 0.2895, 0.1396], ["C", "2i", 0.1923, 0.5061, 0.6131], ["C", "2i", 0.2307, 0.4222, 0.0702], ["C", "2i", 0.2707, 0.113, 0.1029], ["C", "2i", 0.4581, 0.9553, 0.326], ["C", "2i", 0.4916, 0.5699, 0.7053], ["S", "2i", 0.2714, 0.9454, 0.234], ["S", "2i", 0.3154, 0.6592, 0.5845], ["Cl", "2i", 0.0976, 0.1315, 0.5369], ["Cl", "2i", 0.185, 0.9097, 0.8503]], "relaxed_in": "r²SCAN+rVV10", "starting_structure": "a measured one from the Crystallography Open Database"}, "ground_state": {"method": "r²SCAN+rVV10", "program": "dft", "energy_above_hull_meV_per_atom": 144, "magnetic_order": "antiferromagnetic"}, "notes_on_the_results": {"notes": ["Electrons, whose edge lies at the zone-boundary point k = (0, 0, 0.5): 72 mₑ at 8° from b, 260 at 15° from the normal to the bc plane and 320 at 10° from the normal to the ab plane, with a harmonic mean of 140. Their density-of-states mass, with all bands and valleys, is 18.3 mₑ. At the edge's own wavevector, the next band of its spin lies 1.10 eV higher. Among the states within 0.1 eV of the edge, that vertical distance falls to about 0.99 eV.", "Holes, whose edge lies at the zone-boundary point k = (0, 0.5, 0.5): 17.0 mₑ at 11° from the normal to the ab plane, 72 at 18° from the normal to the bc plane and 190 at 13° from b, with a harmonic mean of 38.4. Their density-of-states mass, with all bands and valleys, is 12.6 mₑ. At the edge's own wavevector, the next band of its spin lies 0.13 eV lower. Among the states within 0.1 eV of the edge, that vertical distance falls to about 0.06 eV.", "HSE06 puts the conduction bottom at Γ, so the electrons' masses may differ from these.", "HSE06 puts the valence top at zone-boundary point k = (0.5, 0.5, 0), so the holes' masses may differ from these.", "The gap of these bands, 1.52 eV, is well under HSE06's, 3.51, but HSE06 can overstate the gaps of such compounds, so either may be the nearer."], "on_the_method": {"known_error": "We have no test on magnets or on crystals of molecules or on bands as narrow as its electrons' and holes', whose masses depend strongly on the functional, and whose real carriers often hop as small polarons."}}, "run_times": {"this_property": ["r²SCAN+rVV10 single point with band energies, 5 runs (56 atoms, 60 k-points, spin-polarised): from 78 s (bands at 1 k-point) to 9.0 min (bands at 320 k-points) on 16 vCPUs, summing to 18 min.", "BoltzTraP2, band interpolation and Boltzmann transport (56 atoms, 10 bands, 100 irreducible k-points): 4 s on 4 vCPUs (AMD EPYC).", "Together these used 4.8 vCPU-hours."]}}